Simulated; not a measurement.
{"material": "amorphous SiO₂/largely crystalline HfO₂ with an oxide layer of 75% Ce and 25% Al", "family": "dipole layers between amorphous silica and largely crystalline hafnia", "design": {"dopant": "Al", "codopant": "Ce", "share": 75}, "added_cations_1e14_per_cm2": {"Al": 1.81, "Ce": 5.44}, "method": "Learned potentials made this structure. NEP89 quenched the two films, and PET-MAD relaxed them, and then, with every mass set to 25 u, melted the middle of the stack at 5000 K, held it at 3200 K for 4.5 ps, cooled it to 1400 K in 9 ps and then to 100 K, and relaxed it. r²SCAN at 500 eV (PAW, Γ point, dipole correction) then relaxed it for up to 12 steps, towards 0.12 eV/Å. Atoms tagged 0 stayed where the potentials put them, and those tagged 2 moved as one body. The undoped stacks' and crystalline oxides' values were calculated beforehand in the DFT code, with the same PAW files. A threshold shift is the vacuum step of a blank, which is the same stack with a layer of HfO₂, less this stack's.", "check_against_measurements": "This method missed its check: for six elements, differences between mean shifts were 0.32 V off, where 0.25 was allowed and predicting no change gives 0.44. That supports a large change's direction, and not its size. The other quantities are unchecked. Measured with Al alone, in other stacks: +40 mV for each 10¹⁴/cm² (Suarez-Segovia et al., IEEE Electron Device Letters), and +0.12 V for 0.56 nm of its oxide (Zheng et al., IEEE Transactions on Electron Devices, 2022). No measured shift was compared for Ce.", "limits": "There is no silicon channel, gate metal or fixed charge, and the layer was put at the interface by hand. The potentials have no explicit long-range electrostatics. PET-MAD's energies favour large dipoles more than r²SCAN's do, so it probably exaggerates differences between layers. The slab's free faces can set its gap. The melt's height is fixed by an assumed volume for each oxide, which the added thickness mostly repeats.", "note": "This is one small glass. Its step scatters from glass to glass by 0.6 to 1.2 V, depending on the layer, so only the mean of many is a prediction. A state's shares are as the DFT code divides it among the atoms, and another division would give other shares.", "zero_of_the_shifts": "The blank only adds HfO₂ to HfO₂, which should shift nothing, yet its vacuum step lies 0.26 ± 0.05 V from that of the stack with no layer, for an unknown cause. So the zero of these shifts is unsure by about that much, and those from the blank were mostly more negative than the measured ones.", "threshold_shift_of_all_cells_V": {"mean": -0.369, "standard_error": 0.062, "cells": 121, "mean_from_the_stack_with_no_layer": -0.102}, "r2SCAN": {"vacuum_step_hafnia_less_silica_eV": -0.557, "slab_gap_eV": 0.803, "highest_filled_state_shares": {"O": 0.93, "Si": 0.0, "Hf": 0.04, "Ce": 0.03, "Al": 0.0}, "lowest_empty_state_shares": {"O": 0.04, "Si": 0.0, "Hf": 0.0, "Ce": 0.95, "Al": 0.0}, "threshold_shift_V": -1.061, "largest_force_left_eV_per_angstrom": 0.076, "dopants": {"Al": {"effective_coordination_number": 4.37, "oxygen_bond_angstrom": 1.79, "share_of_its_oxygens_on_Si": 0.25, "share_of_its_oxygens_on_Hf": 0.88}, "Ce": {"effective_coordination_number": 4.44, "oxygen_bond_angstrom": 2.206, "share_of_its_oxygens_on_Si": 0.4, "share_of_its_oxygens_on_Hf": 0.6}}, "Si_O_Si_bridges": 41, "oxygens_on_one_Si": 14, "O_O_bonds": 0}, "structure_from_the_learned_potentials": {"cell_angstrom": [10.5, 10.5, 29.0], "elements": "O O O O Si O Si O O O O O Si O O Si Si Si O Si Si O O O Si O Si O O Si O O O Si O O O O O Si Si O O Si O O O O O Si Si O O O O O O Si Si O Si O O O Si Si O O Si O O Si O O Hf Hf O O O O O O O O O Hf Hf O Hf O Hf Hf Hf Hf O O Hf O Hf O O O O O O O O Hf Hf O Hf Hf Hf O O O Hf O O O O O O Hf O Hf O O O O O O Hf Hf O O O Hf O O O O Hf Hf O O Ce O O Al Ce O Ce Al O O Ce O O Ce O O Ce O O O O", "tags": "10110000110111101011100100001110110111110001000101110100000011100101001011211212112221121211122221221211121222221122222121121111121221211112221211111111111111111111111", "positions_angstrom": [[2.94, 7.067, 10.49], [8.443, 6.073, 7.675], [3.788, 5.57, 13.251], [5.185, 9.32, 11.744], [9.724, 2.888, 8.156], [2.887, 0.908, 7.86], [4.263, 3.494, 6.828], [10.034, 6.24, 5.665], [0.786, 8.635, 10.027], [2.37, 0.836, 12.176], [4.219, 4.968, 6.161], [0.68, 5.939, 10.847], [3.48, 1.792, 9.097], [4.368, 8.81, 9.276], [4.937, 7.909, 13.965], [7.697, 0.242, 5.686], [1.583, 2.053, 11.492], [8.454, 5.959, 6.041], [6.536, 10.033, 13.77], [4.442, 6.409, 14.484], [6.699, 5.536, 10.369], [3.634, 6.554, 8.023], [2.22, 6.694, 5.859], [0.085, 1.501, 11.418], [1.938, 1.7, 6.774], [7.77, 4.581, 5.451], [6.352, 8.117, 5.945], [4.83, 7.526, 5.801], [5.386, 1.736, 12.811], [5.193, 9.874, 10.169], [8.06, 1.68, 11.942], [3.028, 2.708, 6.072], [8.92, 8.865, 8.859], [8.647, 5.257, 9.029], [8.655, 2.882, 6.968], [9.108, 2.077, 9.433], [8.249, 6.235, 10.319], [6.4, 4.947, 11.823], [2.307, 2.265, 10.076], [9.226, 2.286, 11.053], [7.491, 9.409, 8.329], [9.236, 10.458, 5.242], [0.541, 7.594, 7.76], [2.289, 2.663, 15.328], [6.641, 9.567, 5.213], [3.904, 3.24, 8.42], [10.012, 4.357, 8.791], [6.716, 9.889, 9.66], [6.643, 8.289, 7.528], [4.112, 7.211, 9.415], [0.359, 4.743, 11.909], [1.183, 1.496, 15.379], [7.672, 0.173, 7.32], [1.44, 7.845, 12.519], [0.144, 10.117, 7.527], [0.609, 8.67, 5.358], [5.844, 3.1, 6.657], [0.024, 8.908, 8.608], [0.727, 7.261, 6.159], [7.322, 1.73, 5.133], [1.431, 7.412, 10.974], [3.26, 2.414, 14.034], [3.299, 6.574, 15.639], [1.306, 0.767, 5.602], [0.179, 10.134, 5.897], [6.11, 8.665, 13.046], [0.671, 2.4, 7.575], [9.496, 3.89, 11.47], [3.73, 6.478, 6.426], [7.495, 7.1, 5.399], [4.544, 0.859, 9.919], [7.357, 3.101, 6.04], [5.482, 6.473, 9.89], [2.175, 9.33, 14.851], [7.487, 7.329, 23.438], [0.547, 3.632, 19.686], [6.11, 7.037, 18.811], [8.635, 2.08, 23.866], [1.873, 3.636, 18.226], [8.961, 3.831, 22.053], [9.96, 8.388, 14.873], [1.164, 8.601, 17.202], [3.385, 5.576, 23.864], [0.987, 3.827, 21.861], [0.948, 9.079, 23.819], [2.988, 9.43, 16.802], [8.92, 0.424, 19.586], [8.636, 9.078, 23.867], [9.001, 5.341, 17.653], [6.236, 3.832, 21.854], [2.526, 5.19, 17.145], [3.427, 2.322, 18.637], [0.747, 7.377, 18.959], [7.487, 3.83, 23.44], [3.391, 9.083, 23.863], [6.195, 9.081, 23.808], [4.827, 9.082, 22.333], [4.363, 0.057, 15.559], [10.079, 9.08, 22.344], [3.39, 2.08, 23.862], [0.139, 5.602, 20.086], [3.706, 3.83, 22.046], [7.131, 4.315, 17.378], [7.416, 1.664, 19.418], [2.067, 1.961, 20.051], [3.711, 7.33, 22.053], [4.334, 4.171, 18.08], [4.826, 2.082, 22.333], [7.49, 0.328, 23.44], [0.946, 2.081, 23.821], [10.078, 2.081, 22.345], [2.24, 3.828, 23.443], [5.884, 0.388, 19.66], [9.714, 3.665, 18.237], [8.959, 7.333, 22.048], [6.19, 5.581, 23.81], [2.24, 7.33, 23.444], [6.237, 7.328, 21.852], [0.989, 7.333, 21.86], [4.733, 5.636, 20.312], [3.71, 0.332, 22.046], [10.196, 9.248, 20.21], [2.547, 6.383, 18.785], [2.245, 0.329, 23.445], [4.825, 2.113, 20.195], [7.641, 7.409, 19.837], [8.388, 5.406, 15.561], [2.604, 0.431, 18.093], [5.152, 1.06, 17.927], [0.942, 5.584, 23.812], [5.673, 5.369, 14.908], [8.633, 5.582, 23.863], [4.824, 5.579, 22.335], [4.166, 7.474, 19.437], [6.194, 2.083, 23.807], [2.232, 8.736, 19.702], [7.938, 5.366, 19.679], [7.302, 1.448, 13.768], [10.077, 1.913, 20.316], [8.963, 0.33, 22.054], [0.989, 0.329, 21.864], [6.238, 0.329, 21.854], [1.375, 0.045, 19.709], [10.074, 5.583, 22.339], [10.416, 5.505, 13.282], [1.522, 3.596, 12.09], [1.077, 7.285, 14.601], [9.146, 7.297, 18.476], [6.129, 2.467, 15.434], [4.957, 1.531, 16.286], [10.345, 10.38, 15.884], [7.434, 3.659, 13.888], [4.901, 3.715, 13.129], [6.91, 4.177, 15.642], [4.859, 9.202, 20.265], [7.257, 7.59, 12.776], [8.158, 5.683, 13.4], [8.755, 0.865, 15.002], [10.277, 0.345, 18.149], [3.684, 0.081, 13.543], [0.576, 5.982, 17.201], [3.425, 2.392, 16.496], [6.14, 4.261, 19.335], [7.47, 9.493, 19.59], [4.234, 8.278, 17.626], [1.869, 4.196, 15.464], [7.216, 4.412, 9.26]]}, "structure_after_r2SCAN": {"cell_angstrom": [10.5, 10.5, 29.0], "elements": "O O O O Si O Si O O O O O Si O O Si Si Si O Si Si O O O Si O Si O O Si O O O Si O O O O O Si Si O O Si O O O O O Si Si O O O O O O Si Si O Si O O O Si Si O O Si O O Si O O Hf Hf O O O O O O O O O Hf Hf O Hf O Hf Hf Hf Hf O O Hf O Hf O O O O O O O O Hf Hf O Hf Hf Hf O O O Hf O O O O O O Hf O Hf O O O O O O Hf Hf O O O Hf O O O O Hf Hf O O Ce O O Al Ce O Ce Al O O Ce O O Ce O O Ce O O O O", "tags": "10110000110111101011100100001110110111110001000101110100000011100101001011211212112221121211122221221211121222221122222121121111121221211112221211111111111111111111111", "positions_angstrom": [[2.959, 7.133, 10.489], [8.443, 6.073, 7.675], [3.733, 5.895, 13.198], [5.162, 9.478, 11.711], [9.724, 2.888, 8.156], [2.887, 0.908, 7.86], [4.263, 3.494, 6.828], [10.034, 6.24, 5.665], [0.821, 8.721, 10.007], [2.4, 1.047, 12.212], [4.219, 4.968, 6.161], [0.661, 6.08, 10.811], [3.44, 1.815, 9.093], [4.351, 8.871, 9.239], [4.917, 8.214, 13.95], [7.697, 0.242, 5.686], [1.57, 2.204, 11.488], [8.454, 5.959, 6.041], [6.464, 10.317, 13.723], [4.391, 6.73, 14.436], [6.694, 5.609, 10.345], [3.634, 6.554, 8.023], [2.22, 6.694, 5.859], [0.073, 1.645, 11.501], [1.938, 1.7, 6.774], [7.77, 4.581, 5.451], [6.352, 8.117, 5.945], [4.83, 7.526, 5.801], [5.326, 2.042, 12.849], [5.174, 9.943, 10.129], [8.038, 1.872, 11.981], [3.028, 2.708, 6.072], [8.917, 8.857, 8.86], [8.648, 5.264, 9.033], [8.655, 2.882, 6.968], [9.113, 2.113, 9.461], [8.25, 6.282, 10.3], [6.376, 5.097, 11.821], [2.239, 2.308, 10.032], [9.221, 2.409, 11.069], [7.491, 9.409, 8.329], [9.236, 10.458, 5.242], [0.541, 7.594, 7.76], [2.184, 3.077, 15.315], [6.641, 9.567, 5.213], [3.904, 3.24, 8.42], [10.012, 4.357, 8.791], [6.701, 9.924, 9.636], [6.643, 8.289, 7.528], [4.11, 7.269, 9.388], [0.341, 4.899, 11.882], [1.091, 1.892, 15.406], [7.672, 0.173, 7.32], [1.463, 7.993, 12.502], [0.144, 10.117, 7.527], [0.609, 8.67, 5.358], [5.844, 3.1, 6.657], [0.024, 8.908, 8.608], [0.727, 7.261, 6.159], [7.322, 1.73, 5.133], [1.457, 7.519, 10.97], [3.162, 2.759, 14.029], [3.252, 6.912, 15.576], [1.306, 0.767, 5.602], [0.179, 10.134, 5.897], [6.102, 8.918, 13.016], [0.671, 2.4, 7.575], [9.494, 4.025, 11.432], [3.73, 6.478, 6.426], [7.495, 7.1, 5.399], [4.522, 0.923, 9.917], [7.357, 3.101, 6.04], [5.498, 6.556, 9.84], [2.27, 9.654, 14.787], [7.36, 7.946, 23.421], [0.454, 4.218, 19.678], [6.012, 7.796, 18.781], [8.507, 2.696, 23.849], [1.732, 4.133, 18.18], [8.834, 4.448, 22.036], [9.954, 8.833, 14.78], [1.019, 9.172, 17.086], [3.257, 6.192, 23.846], [0.86, 4.443, 21.843], [0.821, 9.696, 23.801], [2.888, 9.974, 16.79], [8.806, 1.052, 19.599], [8.509, 9.694, 23.849], [8.86, 5.901, 17.621], [6.108, 4.448, 21.836], [2.468, 5.656, 17.143], [3.296, 2.849, 18.627], [0.636, 7.888, 18.92], [7.36, 4.446, 23.422], [3.263, 9.7, 23.845], [6.067, 9.698, 23.79], [4.699, 9.698, 22.316], [4.333, 0.507, 15.602], [9.951, 9.697, 22.327], [3.262, 2.697, 23.845], [0.01, 6.205, 20.043], [3.579, 4.446, 22.028], [7.036, 4.822, 17.331], [7.287, 2.277, 19.412], [1.942, 2.527, 20.045], [3.583, 7.947, 22.036], [4.208, 4.698, 18.058], [4.699, 2.698, 22.315], [7.363, 0.945, 23.422], [0.818, 2.698, 23.804], [9.95, 2.697, 22.328], [2.112, 4.445, 23.426], [5.772, 0.958, 19.684], [9.6, 4.271, 18.245], [8.832, 7.949, 22.031], [6.062, 6.197, 23.793], [2.112, 7.946, 23.426], [6.109, 7.945, 21.834], [0.862, 7.949, 21.842], [4.692, 6.221, 20.264], [3.582, 0.949, 22.029], [10.072, 9.859, 20.201], [2.436, 6.885, 18.754], [2.117, 0.946, 23.427], [4.706, 2.711, 20.178], [7.545, 8.022, 19.817], [8.322, 5.854, 15.476], [2.497, 0.958, 18.105], [5.059, 1.607, 17.943], [0.815, 6.201, 23.794], [5.608, 5.676, 14.826], [8.505, 6.199, 23.845], [4.696, 6.196, 22.318], [4.059, 8.033, 19.411], [6.066, 2.699, 23.789], [2.088, 9.265, 19.61], [7.783, 5.985, 19.599], [7.22, 1.769, 13.779], [9.944, 2.547, 20.297], [8.835, 0.946, 22.036], [0.861, 0.945, 21.846], [6.11, 0.946, 21.836], [1.26, 0.597, 19.714], [9.946, 6.2, 22.321], [10.387, 5.686, 13.232], [1.527, 3.771, 12.021], [1.013, 7.658, 14.623], [9.042, 7.89, 18.412], [6.021, 2.898, 15.403], [4.858, 2.012, 16.296], [10.219, 10.79, 15.958], [7.487, 3.935, 13.916], [4.75, 4.02, 13.136], [6.864, 4.56, 15.611], [4.682, 9.809, 20.225], [7.234, 7.838, 12.738], [8.158, 5.909, 13.321], [8.561, 1.206, 15.126], [10.157, 0.907, 18.145], [3.742, 0.326, 13.567], [0.485, 6.532, 17.12], [3.331, 2.86, 16.481], [6.054, 4.722, 19.357], [7.371, 10.113, 19.629], [4.029, 8.712, 17.54], [1.778, 4.618, 15.439], [7.204, 4.443, 9.278]]}, "run_times": ["melt and quench of 2 cells with the learned potential PET-MAD, 64 runs (167 atoms): 2,063 to 5,557 s each on 4 vCPUs (AMD EPYC, Intel Xeon).", "r²SCAN relaxation, 128 runs (167 atoms): 404 to 10,695 s each on 16 vCPUs (AMD EPYC, Intel Xeon).", "HSE06 single point, 3 runs (167 atoms): 471 to 1,102 s each on 16 vCPUs (AMD EPYC, Intel Xeon)."]}